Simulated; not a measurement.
{"formula": "Ba2PoO4", "space_group": "I4/mmm", "property": "spin–orbit splittings at the band edges", "method": {"name": "r²SCAN with spin–orbit coupling", "program": "our DFT code", "known_error": "In our tests on 11 semiconductors with no atom heavier than tellurium, r²SCAN's split-off energies were typically 5% under the measured ones (in Carrier and Wei, arXiv:cond-mat/0403409), while its gaps are usually too narrow, and its spin splittings have had only one test against measurement (Sakano et al., arXiv:1205.3005)."}, "notes": ["The bands, and so the gap, were made self-consistent with spin–orbit coupling, with no atom moved.", "The crystal has an inversion, which with time reversal keeps every level twofold, so no band's spins are split.", "Coordinates of k are in the reciprocal axes of the conventional cell.", "The remaining notes are on the crystal's structure and ground state.", "Nearly all the compounds of Po from which the hull is built are copies of like elements' compounds, so a missing competing phase is likelier than usual.", "The ground state's two gaps alone don't show whether spin–orbit coupling has inverted the bands.", "Without spin–orbit coupling, the gap in r²SCAN of a compound of Pb, Bi or Po can be far wider than the real one, as it is in PbTe and Bi₂Te₃.", "With spin–orbit coupling a gap in r²SCAN is usually too narrow, unless the bands are inverted, so it needn't be nearer the real one than the gap without."], "caution": "Some of these results are doubtful; see the notes after them.", "values": {"r²SCAN_gap_without_the_coupling_eV": 0.57, "r²SCAN_gap_with_the_coupling_eV": 0.33, "valence_top_at": "zone-boundary point k = (0.5, 0.5, 0.5)", "conduction_bottom_at": "zone-boundary point k = (0.5, 0.5, 0.5)", "valence_spin_splitting_meV": 0, "valence_spin_splitting_coefficient_α_eV_Å": 0, "conduction_spin_splitting_meV": 0, "conduction_spin_splitting_coefficient_α_eV_Å": 0}, "structure": {"cell": {"a": 4.408, "c": 13.517}, "sites": [["Ba", "4e", 0, 0, 0.3527], ["Po", "2a", 0, 0, 0], ["O", "4c", 0, 0.5, 0], ["O", "4e", 0, 0, 0.1672]], "relaxed_in": "r²SCAN", "starting_structure": "a guess, made by putting other elements into another crystal's structure, with its cell estimated from like compounds, by learned potentials and a fit to DFT's volumes"}, "ground_state": {"method": "r²SCAN", "program": "our DFT code", "energy_above_hull_meV_per_atom": 4, "magnetic_order": "none"}, "notes_on_the_results": {"notes": ["In so narrow a gap the coupling may have inverted the bands, which this calculation doesn't check.", "Without the coupling, the conduction edge at the zone-boundary point k = (0.5, 0.5, 0) has three levels within 1.56 eV. With it, the second pair of levels there lies 1.49 eV higher than the first, and the third 2.30 eV higher. The closest fit to one threefold level has a split-off energy of 1.55 eV. That doesn't count as a value, since levels so far apart may be unrelated, and fit by chance.", "Without the coupling, the valence edge isn't a threefold level that lies clear of the other bands, so it gets no split-off energy.", "The remaining notes are on the crystal's structure and ground state.", "An estimate puts this formula's other structure higher. It rests on a stored DFT result in VASP's r²SCAN, shifted by a fit to the scale of our DFT code's r²SCAN. Only the shift depends on a structure that a learned potential relaxed."]}, "run_times": {"this_property": ["Our DFT code, r²SCAN+SOC single point with band energies (7 atoms, 147 k-points, with a search for the band edges over many further k-points): 33 s on 16 vCPUs (Intel Xeon)."]}}